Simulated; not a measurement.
{"formula": "Al2Se2S", "space_group": "Imm2", "property": "Seebeck coefficient against doping and temperature", "of": {"carriers": "holes"}, "method": {"name": "Boltzmann equation at a constant relaxation time, on HSE06's bands with spin–orbit coupling, as our own script fitted them to its levels and r²SCAN's", "program": "The DFT code and BoltzTraP2 26.3.1", "known_error": "In our only tests with gaps over 1 eV in r²SCAN, on three oxides and TiCoSb, whose gaps reach 2.2 eV, it fell short of all 14 measured coefficients, typically by a third."}, "notes": ["BoltzTraP2 interpolated the bands from 244 k-points that symmetry leaves distinct, and misses further points near the edges by about 1 meV.", "Each mass is that of one parabolic band with as many holes and the same conductivity or Seebeck coefficient.", "While one sign of carrier conducts, the coefficient depends on how the relaxation time changes with energy, and not on its length. The second set of values has scattering in proportion to the density of states, which in doped crystals missed measurements by more, nearly always falling short, and sometimes had the wrong sign.", "The highest power factor is sought among the dopings of 10¹⁷ to 10²¹ per cm³ that give the coefficient the carriers' own sign, and leave the Fermi level within 0.5 eV of the gap.", "Doping only moves the Fermi level in the static crystal's bands, which is crude at 10²¹ per cm³. Phonon drag and polarons are left out, and whether the crystal can be so doped or so heated isn't calculated.", "The remaining notes are on the crystal's structure and ground state.", "The gap in r²SCAN+rVV10 is typically 20 to 30% too narrow, by our tests."], "caution": "Some of these results are doubtful; see the notes after them.", "values": {"net_doping_per_cm3": [1e+18, 1e+19, 1e+20, 1e+21], "seebeck_coefficient_microvolt_per_K": {"300 K": [586, 389, 201, 56], "600 K": [674, 475, 280, 102], "900 K": [717, 519, 322, 133]}, "seebeck_coefficient_with_scattering_by_density_of_states_microvolt_per_K": {"300 K": [525, 329, 148, 27], "600 K": [618, 421, 228, 66], "900 K": [671, 473, 278, 102]}, "seebeck_coefficient_by_axis_microvolt_per_K": {"a": {"300 K": [589, 392, 204, 60], "600 K": [679, 481, 286, 108], "900 K": [723, 525, 328, 138]}, "b": {"300 K": [554, 356, 165, 15], "600 K": [622, 424, 227, 44], "900 K": [668, 470, 273, 97]}, "c": {"300 K": [584, 386, 198, 38], "600 K": [656, 457, 260, 65], "900 K": [689, 490, 292, 95]}}, "conductivity_over_relaxation_time_1e18_per_ohm_m_s": {"300 K": [0.024, 0.24, 2.4, 21], "600 K": [0.022, 0.22, 2.2, 19], "900 K": [0.019, 0.19, 1.9, 17]}, "conductivity_over_relaxation_time_by_axis_1e18_per_ohm_m_s": {"a": {"300 K": [0.058, 0.58, 5.8, 53], "600 K": [0.055, 0.55, 5.4, 49], "900 K": [0.05, 0.5, 4.9, 44]}, "b": {"300 K": [0.0048, 0.048, 0.44, 1.9], "600 K": [0.0032, 0.031, 0.29, 1.5], "900 K": [0.0022, 0.022, 0.21, 1.3]}, "c": {"300 K": [0.0093, 0.093, 0.93, 7.2], "600 K": [0.008, 0.08, 0.78, 5.7], "900 K": [0.0063, 0.063, 0.61, 4.5]}}, "fermi_level_below_the_valence_band_top_eV": {"300 K": [-0.11, -0.05, 0.02, 0.16], "600 K": [-0.28, -0.16, -0.03, 0.15], "900 K": [-0.47, -0.29, -0.11, 0.12]}, "conductivity_mass_in_electron_masses": {"300 K": [1.2, 1.2, 1.2, 1.4], "600 K": [1.3, 1.3, 1.3, 1.5], "900 K": [1.4, 1.5, 1.5, 1.7]}, "seebeck_mass_in_electron_masses": {"300 K": [2.0, 2.1, 2.1, 1.9], "600 K": [2.0, 2.0, 2.0, 1.8], "900 K": [1.9, 1.9, 1.9, 1.7]}, "highest_power_factor_over_relaxation_time_1e10_W_per_m_K2_s": {"300 K": 11, "600 K": 24, "900 K": 32}, "doping_at_that_power_factor_per_cm3": {"300 K": 3e+20, "600 K": 4e+20, "900 K": 6e+20}, "seebeck_coefficient_at_that_power_factor_microvolt_per_K": {"300 K": 134, "600 K": 163, "900 K": 175}, "gap_of_these_bands_eV": 3.18}, "structure": {"cell": {"a": 3.814, "b": 11.353, "c": 5.498}, "sites": [["Al", "4d", 0, 0.1558, 0], ["Se", "4d", 0, 0.3386, 0.2267], ["S", "2a", 0, 0, 0.2333]], "relaxed_in": "r²SCAN+rVV10", "starting_structure": "a calculated one, made by putting other elements into a structure from the Materials Project or the Crystallography Open Database and relaxing it with the learned potential PET-OMat"}, "ground_state": {"method": "r²SCAN+rVV10", "program": "dft", "energy_above_hull_meV_per_atom": 19, "magnetic_order": "none"}, "notes_on_the_results": {"notes": ["The bands are r²SCAN's, corrected by a fit to HSE06's own levels at 63 k-points. Near the edges the fit misses a point that is left out of it by about 1 meV, on average.", "The bands have a gap of 3.18 eV, against a gap of 2.67 eV in r²SCAN with spin–orbit coupling.", "Within 0.3 eV of their top, the valence bands have maxima at the zone-boundary point k = (0, 1, 0) (one valley). Here k is in the reciprocal axes of the conventional cell. Valleys with a barrier of under 15 meV between them count as one.", "The values without an axis are for grains of all orientations side by side. It can conduct under 5% as well along b as it does at best, so the coefficient there is of little use."]}, "run_times": {"this_property": ["r²SCAN single point, 2 runs (5 atoms): 7 s (72 k-points) and 10 s (320 k-points) on 4 vCPUs (AMD EPYC).", "r²SCAN single point with band energies, 2 runs (5 atoms, 72 k-points): 6 s (bands at 4 k-points) and 11 s (bands at 96 k-points) on 4 vCPUs (AMD EPYC).", "r²SCAN+SOC single point with band energies, 3 runs (5 atoms, 72 k-points): from 7 s (bands at 61 k-points) to 11 s (bands at 129 k-points) on 16 vCPUs (AMD EPYC), summing to 26 s.", "r²SCAN+SOC single point with band energies, 2 runs (5 atoms, 72 k-points): 10 s (bands at 17 k-points) and 12 s (bands at 15 k-points) on 4 vCPUs (AMD EPYC).", "Gaussian-process model of a hybrid's correction to the bands, 3 runs: 1 to 2 s each on 4 vCPUs (Intel Xeon), summing to 4 s.", "HSE06+SOC single point with band energies, 2 runs (5 atoms, 48 k-points, light settings): 30 s (bands at 28 k-points) and 43 s (bands at 20 k-points) on 16 vCPUs (AMD EPYC).", "BoltzTraP2, band interpolation and Boltzmann transport (5 atoms, 12 bands, 244 irreducible k-points): 7 s on 4 vCPUs (Intel Xeon).", "BoltzTraP2, band interpolation and search for valleys (5 atoms, 12 bands, 244 irreducible k-points): 4 s on 4 vCPUs (Intel Xeon).", "Together these used 31 vCPU-minutes."]}}